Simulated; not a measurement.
{"formula": "SrBiO3", "space_group": "R3", "property": "quasiparticle band gap", "method": {"name": "G₀W₀ from r²SCAN, without phonons or spin–orbit coupling, but for the values that name the coupling", "program": "dft", "known_error": "In our tests on nine simple compounds of Tl, Pb or Bi, G₀W₀ from r²SCAN was 0.3 eV too wide on average with spin–orbit coupling."}, "notes": ["For the gap with spin–orbit coupling, each band edge is moved as the coupling moves it in r²SCAN.", "Excitons absorb light below this gap: by some tens of meV in a covalent semiconductor, by up to several tenths of an eV in an oxide, and by 1 to 4 eV where molecular ions or separate groups, such as NO₂⁻ or VO₄³⁻, hold them.", "The DFT code gives the quasiparticle levels, and our own scripts extrapolate them in plane waves and k-points and interpolate them onto a denser mesh of k-points.", "Coordinates of k are in the reciprocal axes of the conventional cell."], "values": {"band_gap_eV": 3.35, "gap_type": "indirect, but nearly direct", "valence_top_at": "zone-boundary point k = (0.5, 0, 0.5)", "conduction_bottom_at": "zone-boundary point k = (0, 0.5, 1)", "least_direct_gap_eV": 3.41, "least_direct_gap_at": "zone-boundary point k = (0, 0.5, 1)", "numerical_error_eV": 0.07, "quasiparticle_weight_at_valence_top": 0.75, "quasiparticle_weight_at_conduction_bottom": 0.77, "gap_between_the_same_states_in_r²SCAN_eV": 2.13, "gap_between_the_same_states_with_bare_exchange_eV": 9.3, "band_gap_with_spin_orbit_eV": 3.34, "least_direct_gap_with_spin_orbit_eV": 3.4}, "structure": {"cell": {"a": 6.001, "c": 15.801}, "sites": [["Sr", "3a", 0, 0, 0], ["Sr", "3a", 0, 0, 0.2686], ["Bi", "3a", 0, 0, 0.4842], ["Bi", "3a", 0, 0, 0.7834], ["O", "9b", 0.0628, 0.388, 0.066], ["O", "9b", 0.068, 0.7305, 0.55]], "relaxed_in": "r²SCAN", "starting_structure": "a calculated one from the Alexandria database"}, "ground_state": {"method": "r²SCAN", "program": "dft", "energy_above_hull_meV_per_atom": 39, "band_gap_eV": 2.12, "band_gap_with_spin_orbit_eV": 2.11, "magnetic_order": "none"}, "notes_on_the_results": {"notes": ["On 27 k-points, with the screening and the empty bands cut off at 100 eV, G₀W₀'s gap is an unconverged 3.35 eV. Extrapolating the mesh, from 16 and 27 points, changes that by −0.03 eV. Extrapolating the basis, by runs with harder PAW files and cutoffs of up to 260 eV on a coarser mesh, and by a remainder that is fitted to higher cutoffs in small cells, changes it by +0.02 eV. An edge lies between the mesh's points, where the correction is interpolated. The numerical error is about ±0.07 eV, mostly from the basis.", "Spin–orbit coupling changes r²SCAN's gap by under 0.02 eV.", "The remaining notes are on the crystal's structure and ground state.", "The crystal lies 39 meV per atom above another structure of this formula, a measured one (COD 1008815) in space group P2_1/c."]}, "run_times": {"this_property": ["G₀W₀@r²SCAN quasiparticle energies with their ground state, 6 runs (10 atoms): from 10 s (4 k-points, 416 bands, 100 eV screening cutoff) to 50 s (4 k-points, 1,615 bands, 260 eV screening cutoff) on 4 vCPUs (Intel Xeon), summing to 2.6 min.", "r²SCAN single point with band energies, 2 runs (10 atoms, 4×4×4 k-mesh): 10 s (bands at 7 k-points) and 10 s (bands at 2 k-points) on 4 vCPUs (Intel Xeon).", "r²SCAN+SOC single point with band energies (10 atoms, 4×4×4 k-mesh, with a search for the band edges over many further k-points): 24 s on 16 vCPUs (Intel Xeon).", "Together these used 18 vCPU-minutes."]}}